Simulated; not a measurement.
{"title": "A matched pair for the selective deposition of HfO₂: HfI₄, with AcOH as the inhibitor, on Ru(0001) and on HfO₂", "precursor": "HfI₄ [hafnium tetraiodide]", "inhibitor": "AcOH [acetic acid]", "co-reactant": "H₂O [water]", "series": ["Selective deposition: each precursor, after AcOH [acetic acid], on two surfaces. The first is bare Ru(0001), and the second is amorphous HfO₂ with 6.7 OH per nm²", "Selective deposition: HfI₄ [hafnium tetraiodide], after each inhibitor, on two surfaces. The first is bare Ru(0001), and the second is amorphous HfO₂ with 6.7 OH per nm²"], "method": "Plane-wave PAW DFT, on periodic slabs. Learned potentials quenched any glass and proposed the poses and paths, and r²SCAN+rVV10 refined the lowest, so it gives the structures, bond lengths and charges. The other functionals' energies are single points on those structures, with hybrids only where the slab has a gap. A lower pose or path may exist, and only a few sorts of first reaction were searched. On a layer those were up to three sorts at what is left of the surface, and one attack on the inhibitor.", "known_errors": "Such calculations failed our test of whether they predict a measured selectivity. A kinetic rule, which we fixed beforehand, turned their energies into a call of growth on one surface, on the other, or with no selectivity. It was right for 22 of 50 published cases (44%), where always saying “no selectivity” is right for 25. Of the 25 selective cases it got 6 and had 3 backwards, and it called 9 of the other 25 selective. Where all the functionals agreed it was right for 19 of 38. On 24 further cases it got 11, as does that same guess. This tests the slabs, the energies and that rule together, and says nothing of any one energy's accuracy. The simpler comparisons of rates that are given here weren't tested themselves, and neither they nor the methods' agreement should be read as a forecast of whether or where a film grows. Each surface is one small, ideal patch, which is taken to stay as it is. A rate is that of the most reactive site that was found, however scarce, so a face with few such sites can seem as reactive as one with many. Steps, grain boundaries, dirt, later reactions, the precursor's decomposition in the gas and the growth of nuclei are left out, so a ratio of first steps' rates isn't a film's selectivity. This method's transition states missed our check against measurements: r²SCAN+rVV10 put 18 of 19, mostly of small molecules on silicon and metals, lower against the gas than experiments do, and was off by 0.38 eV on average (76% of their mean size, or 3.7 decades in a rate at 250 °C), and rev-vdW-DF2 by 0.30 eV (59%). A second check judged r²SCAN+rVV10's mean errors by pass marks that we fixed beforehand. Its measurements are mostly of small molecules, and its desorptions mostly of weakly bound ones, near 200 K. The 55 free-energy barriers to desorption from metals were 22% off, mostly too high, which passes, but is no better than guessing one value for all (rev-vdW-DF2 was 30% off, mostly too low, and misses). Without Au and Ag r²SCAN+rVV10's error is 32%, which would miss. The 31 on bare oxides and graphite were 18% off, which passes (rev-vdW-DF2 was 29% off, and misses). The 20 prefactors of desorption were 1.5 decades off, mostly too high, which only just passes, but is no better than guessing one value for all. The 16 free-energy barriers to a first reaction on metals were 26% off, mostly too low, which misses (rev-vdW-DF2 was 26% off, mostly too low, and misses). The 14 free-energy barriers to a layer's decomposition on metals were 51% off, mostly too high, which misses, and is no better than guessing one value for all (rev-vdW-DF2 was 50% off, and misses). The worst was four times too high, in a perfect layer that left its fragments no free site, and 3 more layers gave no value. The 10 chances that a precursor reacts at a collision were 4.2 decades off, too high in 8, which misses, and is no better than guessing one value for all (rev-vdW-DF2 was 4.0 decades off, too high in 8, and misses). About half of those references are our estimates from the dose that saturates a face, whereas the calculation is for its best site. The 12 chances that H₂ or CH₄ reacts at a collision with a metal were 1.6 decades off, too high in 12, which passes (rev-vdW-DF2 was 1.0 decades off, too high in 10, and passes). The 43 full layers' densities were 27% off, which misses. On metals the outcome was right for 42 of 43 molecules that react on heating, and 18 of 27 that leave whole, which misses. Another 5 of its slowest cases hadn't ended. No rate was checked for a precursor of Mo, Ru or Hf, on a native oxide, or for any precursor on a layer.", "definitions": "Energies are electronic ones, in eV, with no zero-point term. A binding energy, a top and a reaction energy count from the surface and the molecule apart, and are negative where they lie lower. A reaction's top is its highest saddle, or what stands in for one, and its products may lie higher still. Its barrier is that top above the whole molecule's bound state, as it's given. No barrier was searched between that state and the gas or a path's start, so the desorption barrier is taken as the binding's size. A reaction's values are those of the site where its path was followed, and its product may lie lower at another. A table of the fastest reaction's rates takes each method's own fastest at each temperature. But on a layer each reaction's way in from the gas was followed too, and gives the top where it's the harder step. A layer's loss counts from the intact layer, with any co-reactant apart. It's that of one of the better-held molecules, so a weaker one may go sooner, and the last ones later. A method that has no value for it is given r²SCAN+rVV10's in the fates. Those and the uptakes are a freshly dosed layer's, before any co-reactant. A star marks what is bound to the surface, and ·H a molecule or ligand that has taken up a hydrogen.", "rates": {"about": "Rates are by transition-state theory, from each named method's energies on r²SCAN+rVV10's structures, with a value for each temperature. The spread is the range of the methods' logarithms. rev-vdW-DF2 and optB88-vdW are close kin, so their agreement shows little. Gases are ideal, with their translation, rigid rotation, symmetry number and spin. Calculated vibrations are r²SCAN+rVV10's harmonic ones, of the whole molecule and of the surface's light atoms that it engages. A small imaginary one counts as real, and any under 50 cm⁻¹ is raised to that. Vibrations from the clean face are r²SCAN+rVV10's harmonic ones for the same sort of state without the inhibitor, so they leave out any entropy that crowding takes. Estimated vibrations come from a rule of ours, which turns a gas's rigid motions into soft vibrations and is fitted to calculated ones, so their prefactors are only typical ones. On 919 calculated states, most of them outside that fit, it misses the free energy's thermal part by 12% on average (about 13-fold in a rate at 280 °C), and by far more with bulky ligands, so it's shifted to match a like calculated state where there is one. Every site is taken to cover 0.2 nm², to match the calculated one, to ignore its neighbours and to trap each molecule that strikes it while it's empty. Desorption follows from that by detailed balance. “At once” marks a constant over kT/h, about 10¹³ s⁻¹, where this theory fails and no spread is given. A reaction's rate is how fast an unreacted site is converted for good, if that were its only reaction. A product can fall back until its by-product leaves, or until a further step uses it up, which is assumed to take a second. Only the time that a site spends unreacted is counted, so a rate can exceed that step's. A reaction with no barrier, whose product lies below the bound molecule, is taken straight from the gas, with no wait as that molecule, so its rate is an upper limit. A layer's group that leaves as a molecule counts as lost only once it's in the gas. An H atom that splits off an arriving molecule on a metal is assumed not to return. The rate includes the wait for a molecule, so it can't exceed the collisions, and methods that all reach that limit may still differ on the barrier. Tunnelling, other conformers and a weakly bound molecule's free gliding are left out, so the spread isn't the whole error. These are single steps on an ideal face, and not rates of growth.", "celsius": [150, 250, 350], "pressures_Pa": {"precursor": 10, "inhibitor": 100, "co-reactant": 100}}, "surfaces": {"Ru(0001)": {"is": "bare Ru(0001)", "work_function_eV": {"r²SCAN+rVV10": 5.15}}, "HfO₂": {"is": "amorphous HfO₂ with 6.7 OH per nm²", "note": "This is one patch of 1.2 nm² of one glass, whose sites differ from each other and from other patches'.", "slab's_band_edges_from_the_vacuum_eV": {"r²SCAN+rVV10": {"highest_filled": -5.69, "lowest_empty": -1.4}, "HSE06-D3(BJ)": {"highest_filled": -6.39, "lowest_empty": -1.07}}}}, "precursor_on_the_clean_surfaces": {"Ru(0001)": {"cell": "1.01 nm², 64 atoms before the gas, 3×3 k-points and 510 eV", "whole_molecule": {"held_by": "4 bonds between its Hf and the face's Ru and 10 bonds between its I and the face's Ru", "shortest_distances_Å": {"its Hf to the face's Ru": 2.44, "its I to the face's Ru": 2.74}, "its_most_stretched_bond": "Hf–I, by 19%", "bader_charge_of_the_bound_molecule_e": 0.06, "binding_energy_eV": {"r²SCAN+rVV10": -5.67, "rev-vdW-DF2": -5.01, "optB88-vdW": -4.68, "spread": "0.99 eV (17%)"}, "vibrations": "calculated", "desorption": {"log10_prefactor_per_second_at_250_C": 17.5, "log10_rate_constant_per_second": {"r²SCAN+rVV10": [-48.7, -36.0, -27.4], "rev-vdW-DF2": [-40.9, -29.7, -22.1], "optB88-vdW": [-36.9, -26.5, -19.4], "spread": [11.8, 9.5, 8.0]}}}, "fastest_reaction_by_r²SCAN+rVV10_at_250_C": {"equation": "HfI₄ → HfI₃* + I*", "doubts": ["Some of these results are doubtful; see the notes after them."], "sort": "scission of its Hf–I bond", "lengths_at_its_top_Å": {"Hf–I, parting": 3.47}, "bader_charge_of_the_gas's_atoms_at_its_end_e": 0.1, "reaction_energy_eV": {"r²SCAN+rVV10": -5.75, "rev-vdW-DF2": -5.07, "optB88-vdW": -4.72, "spread": "1.03 eV (18%)"}, "vibrations": "calculated", "log10_prefactor_per_second_at_250_C": 12.1, "notes_on_the_results": {"doubts": ["By r²SCAN+rVV10 at 250 °C its product mostly falls back, so its rate rests on the assumed further step, and would be higher if that is quicker, as when its parts move apart on the metal or one of them desorbs.", "Its reaction energy is that of a lower form of the product, to which no way was calculated."]}}}, "HfO₂": {"cell": "1.19 nm², 105 atoms before the gas, 1×1 k-points and 540 eV", "whole_molecule": {"held_by": "2 bonds between its Hf and the face's O, 1 bond between its I and the face's Hf and 1 hydrogen bond between its I and the face's H", "shortest_distances_Å": {"its Hf to the face's O": 2.12, "its I to the face's Hf": 3.34, "its I to the face's H": 2.65}, "its_most_stretched_bond": "Hf–I, by 9%", "bader_charge_of_the_bound_molecule_e": -0.06, "binding_energy_eV": {"r²SCAN+rVV10": -2.93, "rev-vdW-DF2": -2.4, "optB88-vdW": -2.66, "HSE06-D3(BJ)": -3.43, "ωB97M-V": -3.24, "spread": "1.03 eV (35%)"}, "vibrations": "calculated", "desorption": {"log10_prefactor_per_second_at_250_C": 18.2, "log10_rate_constant_per_second": {"r²SCAN+rVV10": [-15.3, -8.9, -4.6], "rev-vdW-DF2": [-9.0, -3.8, -0.3], "optB88-vdW": [-12.1, -6.3, -2.4], "HSE06-D3(BJ)": [-21.3, -13.7, -8.6], "ωB97M-V": [-19.0, -11.9, -7.1], "spread": [12.3, 9.9, 8.3]}}}, "fastest_reaction_by_r²SCAN+rVV10_at_250_C": {"equation": "O–H* + HfI₄ → O–HfI₃* + HI", "sort": "exchange of its I with the face's O–H", "lengths_at_its_top_Å": {"O–H, parting": 1.58, "H–I, forming": 1.71, "Hf–O, forming": 1.9}, "reaction_energy_with_the_by_product_in_the_gas_eV": {"r²SCAN+rVV10": -1.89, "rev-vdW-DF2": -1.6, "optB88-vdW": -1.78, "HSE06-D3(BJ)": -2.25, "ωB97M-V": -2.11, "spread": "0.65 eV (34%)"}, "desorption_barrier_of_the_by_product_eV": {"r²SCAN+rVV10": 0.52, "rev-vdW-DF2": 0.42, "optB88-vdW": 0.55, "HSE06-D3(BJ)": 0.69, "ωB97M-V": 0.59, "spread": "0.27 eV (52%)"}, "vibrations": "calculated and estimated", "log10_prefactor_per_second_at_250_C": 12.4}, "other_reactions": [{"equation": "HfI₄ → HfI₃* + I*", "r²SCAN+rVV10": {"reaction_energy_eV": -2.54}, "notes_on_the_results": {"doubts": ["At 250 °C its product mostly falls back."]}}]}}, "inhibitor_on_the_clean_surfaces": {"Ru(0001)": {"cell": "1.01 nm², 64 atoms before the gas, 3×3 k-points and 540 eV", "whole_molecule": {"held_by": "1 bond between its O and the face's Ru", "shortest_distances_Å": {"its O to the face's Ru": 2.15}, "its_most_stretched_bond": "O–H, by 4%", "bader_charge_of_the_bound_molecule_e": -0.04, "binding_energy_eV": {"r²SCAN+rVV10": -1.11, "rev-vdW-DF2": -0.92, "optB88-vdW": -0.95, "spread": "0.19 eV (17%)"}, "vibrations": "calculated", "desorption": {"log10_prefactor_per_second_at_250_C": 16.7, "log10_rate_constant_per_second": {"r²SCAN+rVV10": [4.2, 6.6, 8.2], "rev-vdW-DF2": [6.4, 8.4, 9.7], "optB88-vdW": [6.1, 8.1, 9.5], "spread": [2.2, 1.8, 1.5]}}}, "fastest_reaction_by_r²SCAN+rVV10_at_250_C": {"equation": "AcOH → OAc* + H*, by O–H scission", "doubts": ["Some of these results are doubtful; see the notes after them."], "sort": "scission of its O–H bond", "lengths_at_its_top_Å": {"O–H, parting": 1.25}, "bader_charge_of_the_gas's_atoms_at_its_end_e": -0.89, "reaction_energy_eV": {"r²SCAN+rVV10": -2.26, "rev-vdW-DF2": -1.93, "optB88-vdW": -1.94, "spread": "0.33 eV (15%)"}, "vibrations": "calculated and estimated", "log10_prefactor_per_second_at_250_C": 12.8, "notes_on_the_results": {"doubts": ["Its reaction energy is that of a lower form of the product, to which no way was calculated."]}}, "other_reactions": [{"equation": "AcOH → C₂H₃O₂* + H*, by C–H scission", "doubts": ["Some of these results are doubtful; see the notes after them."], "r²SCAN+rVV10": {"reaction_energy_eV": -1.68}, "notes_on_the_results": {"doubts": ["Its reaction energy is that of a lower form of the product, to which no way was calculated."]}}]}, "HfO₂": {"cell": "1.19 nm², 105 atoms before the gas, 1×1 k-points and 540 eV", "whole_molecule": {"held_by": "1 bond between its O and the face's Hf and 1 hydrogen bond between its H and the face's O", "shortest_distances_Å": {"its O to the face's Hf": 2.34, "its H to the face's O": 1.51}, "its_most_stretched_bond": "O–H, by 7%", "bader_charge_of_the_bound_molecule_e": -0.03, "binding_energy_eV": {"r²SCAN+rVV10": -1.33, "rev-vdW-DF2": -1.14, "optB88-vdW": -1.29, "HSE06-D3(BJ)": -1.31, "ωB97M-V": -1.31, "spread": "0.19 eV (14%)"}, "vibrations": "calculated", "desorption": {"log10_prefactor_per_second_at_250_C": 17.5, "log10_rate_constant_per_second": {"r²SCAN+rVV10": [2.5, 7.3], "rev-vdW-DF2": [4.8, 7.2, 8.9], "optB88-vdW": [3.0, 5.8, 7.7], "HSE06-D3(BJ)": [2.8, 5.6, 7.5], "ωB97M-V": [2.7, 5.6, 7.5]}}}, "fastest_reaction_by_r²SCAN+rVV10_at_250_C": {"equation": "OH* + AcOH → OAc* + H₂O", "sort": "condensation of its O–H with the face's O–H group", "lengths_at_its_top_Å": {"O–H, parting": 1.2, "H–O, forming": 1.23, "Hf–O, forming": 2.49}, "reaction_energy_with_the_by_product_in_the_gas_eV": {"r²SCAN+rVV10": -0.66, "rev-vdW-DF2": -0.55, "optB88-vdW": -0.63, "HSE06-D3(BJ)": -0.63, "ωB97M-V": -0.67, "spread": "0.12 eV (18%)"}, "desorption_barrier_of_the_by_product_eV": {"r²SCAN+rVV10": 0.53, "rev-vdW-DF2": 0.41, "optB88-vdW": 0.46, "HSE06-D3(BJ)": 0.51, "ωB97M-V": 0.46, "spread": "0.12 eV (23%)"}, "vibrations": "calculated and estimated", "log10_prefactor_per_second_at_250_C": 13.1}, "other_reactions": [{"equation": "AcOH → OAc* + H*, by O–H scission", "r²SCAN+rVV10": {"reaction_energy_eV": -1.57}, "notes_on_the_results": {"doubts": ["No barrier was found.", "At 250 °C its product mostly falls back."]}}]}}, "inhibitor_layers": {"Ru(0001)": {"form": "a layer of C₂H₃O₂ from AcOH, held by O–Ru bonds (AcOH → C₂H₃O₂* + ½ H₂)", "molecules_in_the_cell": 12, "molecules_per_nm2": 7.6, "height_Å": 4.6, "bonds_to_the_face": {"O–Ru": {"for_each_molecule": 2.0, "mean_Å": 2.08}}, "share_of_the_face_hidden_from_above": 0.99, "widest_opening_from_above_Å": 0.4, "widest_opening_with_one_missing_Å": 2.1, "energy_of_adding_the_first_eV": {"r²SCAN+rVV10": -1.55, "rev-vdW-DF2": -1.35, "optB88-vdW": -1.44, "spread": "0.20 eV (13%)"}, "loss_by_heat": {"equation": "C₂H₃O₂* → C₂H₃O* + O*", "doubts": ["An acid's layer on a metal may also decompose by C–H scission, which wasn't searched, and so may go far sooner than this.", "Some of these results are doubtful; see the notes after them."], "reaction_energy_eV": {"r²SCAN+rVV10": 2.07, "rev-vdW-DF2": 2.01, "optB88-vdW": 2.04, "spread": "0.06 eV (3%)"}, "vibrations": "calculated and estimated", "log10_rate_of_crossing_its_top_per_molecule_per_second": {"r²SCAN+rVV10": [-19.1, -12.9, -8.7], "rev-vdW-DF2": [-18.3, -12.3, -8.2], "optB88-vdW": [-19.3, -13.0, -8.8], "spread": [1.0, 0.7, 0.6]}, "notes_on_the_results": {"doubts": ["By r²SCAN+rVV10 at 250 °C its product mostly falls back, so its rate of crossing is an upper limit on its decomposing by this path.", "In C₂H₃O₂* → C₂H₃O* + O* nothing was followed to the gas. Its products lie where the path ended, which may be far above their lowest places. So the molecule may decompose nearly as fast as it crosses that top."]}}, "loss_by_H₂O": {"equation": "C₂H₃O₂* + H₂O → AcOH + OH*", "doubts": ["Some of these results are doubtful; see the notes after them."], "note": "In r²SCAN+rVV10 its top is crossed far faster than this, and the rate is set by the escape of what leaves.", "reaction_energy_with_the_by_product_adsorbed_eV": {"r²SCAN+rVV10": 0.48, "rev-vdW-DF2": 0.65, "optB88-vdW": 0.63, "spread": "0.17 eV (35%)"}, "reaction_energy_with_the_by_product_in_the_gas_eV": {"r²SCAN+rVV10": 1.57, "rev-vdW-DF2": 1.38, "optB88-vdW": 1.5, "spread": "0.19 eV (12%)"}, "vibrations": "calculated", "log10_rate_per_molecule_per_second": {"r²SCAN+rVV10": [-10.6, -7.1, -4.7], "rev-vdW-DF2": [-8.4, -5.7, -4.3], "optB88-vdW": [-9.8, -6.5, -4.5], "spread": [2.2, 1.4, 0.4]}, "notes_on_the_results": {"doubts": ["This is of H₂O's binding. The face has rearranged under the bound molecule, in that 1 of its Ru–O bonds parted. The binding includes that, and no barrier to it was searched for."]}}}, "HfO₂": {"height_Å": 2.2, "bonds_to_the_face": {"C–Hf": {"for_each_molecule": 0.2, "mean_Å": 2.74}, "O–Hf": {"for_each_molecule": 2.4, "mean_Å": 2.26}}, "share_of_the_face_hidden_from_above": 0.95, "widest_opening_with_one_missing_Å": 1.4, "energy_of_adding_the_first_eV": {"r²SCAN+rVV10": -0.66, "rev-vdW-DF2": -0.55, "optB88-vdW": -0.63, "HSE06-D3(BJ)": -0.63, "ωB97M-V": -0.67, "spread": "0.12 eV (18%)"}, "loss_by_H₂O": {"equation": "C₂H₃O₂* + H₂O → AcOH + OH*", "doubts": ["Where a top has no imaginary vibration, its softest one is taken as the reaction's.", "Some of these results are doubtful; see the notes after them."], "reaction_energy_with_the_by_product_in_the_gas_eV": {"r²SCAN+rVV10": 0.88, "rev-vdW-DF2": 0.72, "optB88-vdW": 0.86, "ωB97M-V": 0.97}, "vibrations": "calculated", "log10_rate_per_molecule_per_second": {"r²SCAN+rVV10": [-5.6, -4.2, -3.2], "rev-vdW-DF2": [-6.4, -4.9, -3.8], "optB88-vdW": [-5.7, -4.3, -3.3], "HSE06-D3(BJ)": [-6.5, -5.0, -3.9], "ωB97M-V": [-6.0, -4.5, -3.5], "spread": [0.9, 0.7]}, "notes_on_the_results": {"doubts": ["Another proposed path, which might be lower, came to nothing in DFT.", "Its top has no imaginary vibration among the atoms that were moved, so it's very flat, or needs more of the face to move.", "The layer is crowded, in that its weakest molecule gains 0.8 eV less than a lone one in r²SCAN+rVV10. Any one molecule's loss can relieve that, so a fast loss may only thin the layer."]}}, "notes_on_the_results": {"doubts": ["At 200 °C, with the inhibitor at 100 Pa and what it gives off at 0.1 Pa, this layer's free energy is about 0.3 eV a cell above that of a layer of 7 molecules, by r²SCAN+rVV10 and a lone molecule's thermal terms. So it would fill only with more of the inhibitor, or less of that gas."]}}}, "precursor_on_a_full_layer": {"Ru(0001)": {"cell": "1.57 nm², with 184 atoms in the slab and its layer, 2×2 k-points and a cutoff of 540 eV", "whole_molecule": {"held_by": "no bond or hydrogen bond, going by distances", "shortest_distances_Å": {"its I to an inhibitor's H": 3.24}, "height_of_its_Hf_above_the_undisturbed_layer's_highest_heavy_atom_Å": 4.2, "bader_charge_of_the_bound_molecule_e": -0.06, "binding_energy_eV": {"r²SCAN+rVV10": -0.48, "rev-vdW-DF2": -0.42, "optB88-vdW": -0.62, "spread": "0.20 eV (42%)"}, "vibrations": "estimated", "desorption": {"log10_rate_constant_per_second": {"r²SCAN+rVV10": ["at once", "at once", "at once"], "rev-vdW-DF2": ["at once", "at once", "at once"], "optB88-vdW": [11.7, 12.9, "at once"]}}}, "other_reactions": [{"equation": "[C₂H₃O₂]* + HfI₄ → I* + [C₂H₃O₂]HfI₃*, where the inhibitor's group is in square brackets", "doubts": ["Some of these results are doubtful; see the notes after them."], "r²SCAN+rVV10": {"reaction_energy_eV": -1.41}, "notes_on_the_results": {"doubts": ["Its product is a neutral HfC₂H₃O₂I₃ with no bond to the face or the layer, which could desorb. That wasn't calculated, so its rate isn't that of anything's staying, and leaves out any escape before that product falls back.", "Its product's acid group has another O that could also bond to the Hf. That chelate wasn't searched for, and may be lower."]}}]}, "HfO₂": {"cell": "1.19 nm², with 145 atoms in the slab and its layer, 1×1 k-points and a cutoff of 540 eV", "whole_molecule": {"held_by": "bonding of its Hf to an inhibitor's O", "shortest_distances_Å": {"its Hf to an inhibitor's O": 2.03}, "height_of_its_Hf_above_the_undisturbed_layer's_highest_heavy_atom_Å": 1.4, "bader_charge_of_the_bound_molecule_e": -0.05, "binding_energy_eV": {"r²SCAN+rVV10": -1.68, "rev-vdW-DF2": -1.45, "optB88-vdW": -1.67, "HSE06-D3(BJ)": -1.92, "ωB97M-V": -1.87, "spread": "0.47 eV (28%)"}, "vibrations": "estimated", "desorption": {"log10_prefactor_per_second_at_250_C": 19.2, "log10_rate_constant_per_second": {"r²SCAN+rVV10": [0.1, 3.7, 6.2], "rev-vdW-DF2": [2.8, 5.9, 8.1], "optB88-vdW": [0.2, 3.8, 6.3], "HSE06-D3(BJ)": [-2.9, 1.4, 4.2], "ωB97M-V": [-2.2, 1.9, 4.6], "spread": [5.7, 4.5, 3.9]}}}, "reactions": "The layer leaves no site for exchange of its I with the face's O–H. The clean face's reaction HfI₄ → HfI₃* + I* wasn't searched here. The products of an attack at the O that anchors the inhibitor, with a ligand going to the face's Hf didn't keep their bonds as DFT relaxed them."}}, "precursor_on_a_layer_with_one_molecule_missing": {"Ru(0001)": {"cell": "1.57 nm², with 177 atoms in the slab and its layer, 2×2 k-points and a cutoff of 540 eV", "whole_molecule": {"held_by": "no bond or hydrogen bond, going by distances", "shortest_distances_Å": {"its I to an inhibitor's H": 3.24}, "height_of_its_Hf_above_the_undisturbed_layer's_highest_heavy_atom_Å": 4.0, "bader_charge_of_the_bound_molecule_e": -0.05, "binding_energy_eV": {"r²SCAN+rVV10": -0.46, "rev-vdW-DF2": -0.4, "optB88-vdW": -0.59, "spread": "0.19 eV (41%)"}, "vibrations": "estimated", "desorption": {"log10_rate_constant_per_second": {"r²SCAN+rVV10": ["at once", "at once", "at once"], "rev-vdW-DF2": ["at once", "at once", "at once"], "optB88-vdW": [12.0, "at once", "at once"]}}}}}, "run_times": {"about": "Measured hours of all the calculations that this pair draws on, most of which other records share. A card is a GPU.", "programs": ["dft", "dft", "PET-MAD-S 1.6.0", "dft-python", "simple-dftd3 1.7"], "r²SCAN+rVV10": {"core_hours": 1472.77, "card_hours": 0.07}, "rev-vdW-DF2": {"core_hours": 297.86}, "optB88-vdW": {"core_hours": 261.77}, "HSE06-D3(BJ)": {"core_hours": 74.59, "card_hours": 0.23}, "ωB97M-V": {"core_hours": 223.71, "card_hours": 0.49}, "searches, and other runs": {"core_hours": 822.35, "card_hours": 0.3}}}